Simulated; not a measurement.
{"formula": "Rh4IrIn5", "space_group": "P4/mmm", "property": "plasma frequency and Fermi velocity", "method": {"name": "r²SCAN", "program": "The DFT code and BoltzTraP2 26.3.1", "known_error": "In our tests on 28 metals, its plasma frequencies missed the measured ones by 13% in the median and were mostly too high, most of all in the magnets Fe and FeSn, at 1.7 and 2.6 times the measured."}, "notes": ["BoltzTraP2 interpolated the bands from 330 irreducible k-points. The sums over the Fermi surface are at 300 K, without spin–orbit coupling. The plasma frequency is Drude's, unscreened. All electrons are taken to have one mean free path λ, which isn't calculated. Correlations that make electrons heavier are left out."], "structure": {"cell": {"a": 3.134, "c": 16.8}, "sites": [["Rh", "2g", 0, 0, 0.2023], ["Rh", "2g", 0, 0, 0.4009], ["Ir", "1a", 0, 0, 0], ["In", "1d", 0.5, 0.5, 0.5], ["In", "2h", 0.5, 0.5, 0.1021], ["In", "2h", 0.5, 0.5, 0.3012]], "relaxed_in": "r²SCAN", "starting_structure": "a calculated one from the Alexandria database"}, "values": {"plasma_frequency_eV": 5.16, "rms_fermi_velocity_1e5_m_per_s": 7.62, "resistivity_times_mean_free_path_1e-16_ohm_m2": 15.3, "lowest_plasma_frequency_eV": 4.74, "highest_plasma_frequency_eV": 5.9, "resistivity_times_mean_free_path_along_best_axis_1e-16_ohm_m2": 10.4, "resistivity_times_mean_free_path_along_worst_axis_1e-16_ohm_m2": 20.2}, "ground_state": {"method": "r²SCAN", "program": "dft", "energy_above_hull_meV_per_atom": 16, "magnetic_order": "none"}, "notes_on_the_results": {"notes": ["The plasma frequency is 4.74 eV in the ab plane and 5.90 along c, with a root mean square of 5.16. On their own k-mesh, these sums have 0.29 states per eV and atom at the Fermi level.", "The resistivity times λ is 20.2 × 10⁻¹⁶ Ω m² in the ab plane and 10.4 along c, with a harmonic mean of 15.3."]}, "run_times": {"this_property": ["r²SCAN single point with band energies (10 atoms, 324 k-points, bands at 63 k-points): 20 s on 4 vCPUs (AMD EPYC).", "r²SCAN single point with band energies, 4 runs (10 atoms, 324 k-points): from 10 s (bands at 144 k-points) to 19 s (bands at 320 k-points) on 16 vCPUs (AMD EPYC), summing to 63 s.", "BoltzTraP2, band interpolation and Boltzmann transport, 3 runs (10 atoms, 12 bands): from 9 s (330 irreducible k-points) to 12 s (63 irreducible k-points) on 4 vCPUs (AMD EPYC), summing to 31 s.", "Together these used 20 vCPU-minutes."]}}